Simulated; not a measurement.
{"formula": "Sc2Pd2Au", "space_group": "C2/c", "property": "orbital make-up of the electronic states", "method": {"name": "r²SCAN, with Löwdin's projections of the states", "program": "our DFT code", "known_error": "In our tests on 61 crystals, our DFT code and VASP agreed within 0.05 eV on a centre and 1 point on a share nine times in ten, but another choice of orbitals often changes a share by 10 to 60% of itself, and typically moves a centre by 0.1 eV, or by 0.3 for an early metal's d and 0.7 for a metal's p."}, "notes": ["Our DFT code projects the states on free atoms' orbitals, made orthogonal by Löwdin's method, and our own script averages over energy, so counts and shares are approximate.", "A shell's centre is the mean energy of the middle 80% of its filled states, over all its element's atoms, and its marks are the means around their 10% and 90% points. Its count includes its share of the bonds, so a formally empty shell has one too.", "Energies are from the Fermi level, and states are counted down to −12 eV, or −17 for Sc 3d. A shell may have gaps between its marks, so its centre is a mean and needn't be a level. Weight in a distant band can pull a mark far out, and the centre too.", "Densities of states are of both spins, and are converged to about 5%, except beside narrow peaks and in dips. Those at the Fermi level are averaged over about 0.1 eV, so beside a steep edge they take in its tail.", "The rest of the states lies in shells that aren't named, such as most elements' outer s, or in no orbital, as between the atoms. Most metals' empty p shells aren't projected on, so their neighbours' counts and shares take in part of that weight.", "The d shell of Sc is wide enough to take in part of the neighbours' states, so its weight in the filled states and at the Fermi level can be too high.", "These states are calculated without spin–orbit coupling, which would split Au 5d."], "structure": {"cell": {"a": 9.598, "b": 5.361, "c": 7.511, "beta": 111.76}, "sites": [["Sc", "8f", 0.1627, 0.147, 0.1487], ["Pd", "8f", 0.1229, 0.3692, 0.4785], ["Au", "4e", 0, 0.7835, 0.25]], "relaxed_in": "r²SCAN", "starting_structure": "a calculated one from the Alexandria database"}, "values": {"filled_shells": {"Sc 3d": {"electrons_per_atom": 1.8, "centre_eV": -2.48, "lower_mark_eV": -5.6, "upper_mark_eV": -0.3}, "Pd 4d": {"electrons_per_atom": 9.3, "centre_eV": -3.37, "lower_mark_eV": -5.0, "upper_mark_eV": -2.1}, "Au 5d": {"electrons_per_atom": 9.6, "centre_eV": -5.38, "lower_mark_eV": -5.9, "upper_mark_eV": -3.3}}, "states_at_the_fermi_level_per_eV_per_atom": 0.52, "mean_states_per_eV_per_atom_in_ranges_from_the_fermi_level": {"−1.5 to 0 eV": 0.4, "−0.3 to 0 eV": 0.52, "0 to 0.3 eV": 0.64, "0 to 1.5 eV": 0.95}, "shares_at_the_fermi_level_percent": {"Sc 3d": 58, "Pd 4d": 11, "Au 5d": 3, "the rest": 29}, "states_at_the_fermi_level_per_eV_per_atom_of_its_element": {"Sc 3d": 0.75, "Pd 4d": 0.14, "Au 5d": 0.075}}, "ground_state": {"method": "r²SCAN", "program": "our DFT code", "energy_above_hull_meV_per_atom": 71, "magnetic_order": "none"}, "notes_on_the_results": {"notes": ["Within 1.5 eV of the Fermi level the density of states, per eV and atom and averaged over about 0.1 eV, is highest (1.36) at +1.35 eV. Within 1.5 eV of the Fermi level it is lowest (0.29) at −1.25 eV."]}, "run_times": {"this_property": ["Our DFT code, r²SCAN single point with density of states (10 atoms, 320 k-points, 2,250-point k-mesh for the density of states): 44 s on 16 vCPUs (Intel Xeon)."]}}